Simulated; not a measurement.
{"material": "amorphous Ta₅₂Ti₄₈ oxide", "nominal_atomic_percent": {"O": 69.33, "Ta": 15.95, "Ti": 14.72}, "how_its_cells_were_made": "The learned potential PET-MAD-S 1.6 cooled 6 melts of about 100 atoms (starting temperature 3700 to 4300 K) at 81 to 94 K/ps, with its pressure corrected to DFT's, to 45% of their starting temperature, and then to 300 K in a few ps. VASP, in r²SCAN+rVV10 without spin, then relaxed each glass's atoms and volume at 0 K. Springs kept the hot anions from pairing. So fast a quench leaves more disorder than a real glass has, and the composition may really crystallise or unmix.", "cell": "Number 5 of 6. One cell's values scatter about the glass's.", "atoms_in_the_cell": {"O": 70, "Ta": 16, "Ti": 15}, "structure": {"method": "A learned potential's quench, last relaxed in r²SCAN+rVV10 by our DFT code.", "cubic_cell_side_angstrom": 10.857, "positions_angstrom": {"O": [[9.76, 4.76, 1.22], [8.18, 4.34, 4.74], [9.08, 0.51, 3.7], [1.61, 7.82, 1.12], [3.13, 6.25, 2.98], [9.7, 8.52, 1.05], [4.06, 8.83, 3.49], [4.62, 7.35, 7.72], [1.61, 8.79, 4.35], [6.25, 2.79, 0.02], [8.18, 9.64, 9.99], [1.79, 3.33, 6.49], [4.71, 3.04, 6.18], [7.45, 1.33, 8.63], [8.15, 5.95, 2.92], [1.63, 0.05, 10.47], [1.53, 6.96, 8.03], [2.08, 2.16, 8.75], [3.26, 4.82, 8.16], [7.37, 3.23, 7.17], [5.86, 4.92, 8.77], [6.44, 10.36, 4.07], [10.78, 4.0, 3.68], [9.89, 2.04, 8.25], [10.23, 6.43, 10.29], [6.33, 5.41, 6.15], [8.61, 7.88, 8.11], [0.22, 3.07, 10.48], [10.77, 6.83, 3.02], [3.85, 0.22, 8.42], [7.53, 2.94, 2.58], [0.03, 10.29, 2.19], [5.57, 4.22, 3.94], [0.13, 4.71, 8.18], [4.01, 3.75, 1.99], [6.08, 9.62, 8.01], [9.85, 2.45, 2.05], [7.38, 8.4, 2.65], [7.77, 10.85, 1.79], [2.63, 3.26, 3.97], [2.98, 8.99, 9.2], [3.47, 9.56, 0.96], [9.53, 8.94, 4.32], [2.53, 9.23, 6.7], [8.6, 10.59, 6.69], [3.59, 1.45, 0.65], [10.85, 8.79, 9.63], [4.97, 7.36, 1.15], [5.37, 1.67, 2.68], [7.62, 7.13, 0.06], [6.37, 5.11, 1.34], [3.14, 0.37, 3.5], [0.81, 1.26, 4.49], [5.55, 10.66, 10.56], [1.0, 6.03, 5.54], [10.77, 8.53, 6.56], [8.34, 4.12, 9.51], [1.43, 1.99, 1.95], [5.88, 6.85, 3.84], [3.17, 0.77, 6.02], [9.19, 6.8, 5.5], [3.54, 5.47, 5.73], [9.87, 2.53, 5.82], [7.25, 1.8, 5.14], [4.7, 9.37, 5.74], [7.13, 8.11, 5.61], [1.35, 5.12, 1.16], [4.96, 2.43, 8.56], [0.65, 10.73, 8.0], [10.11, 0.43, 10.57]], "Ta": [[8.91, 9.5, 2.57], [8.83, 8.7, 6.46], [10.02, 4.58, 9.8], [8.53, 1.7, 6.9], [0.24, 7.57, 4.72], [3.33, 1.92, 2.49], [3.67, 10.78, 10.41], [8.97, 4.14, 2.95], [0.45, 1.26, 9.2], [3.41, 7.92, 1.95], [3.77, 4.8, 3.99], [7.1, 1.03, 3.27], [3.48, 1.96, 7.44], [1.71, 5.25, 7.19], [1.35, 8.84, 8.17], [7.48, 6.2, 4.8]], "Ti": [[10.7, 1.06, 2.98], [6.84, 10.6, 9.3], [3.05, 10.01, 4.97], [4.84, 5.59, 7.47], [6.73, 6.85, 1.59], [0.26, 6.6, 1.22], [5.79, 8.69, 4.34], [6.5, 3.22, 9.1], [8.92, 8.01, 9.97], [0.21, 9.93, 0.3], [6.33, 3.45, 5.58], [4.34, 9.14, 7.65], [0.52, 3.51, 1.41], [0.66, 2.93, 5.1], [5.84, 3.45, 1.62]]}}, "density": {"method": "The volume that VASP's r²SCAN+rVV10 gave after the learned potential's quench.", "known_error": "It was 4% from the measured density (root mean square) in 45 oxide glasses and dense films.", "g_per_cm3": 6.14}, "thermal_conductivity": {"method": "Calculated by the harmonic theory of Allen and Feldman, in r²SCAN+rVV10 without spin, by our plane-wave PAW DFT code. That relaxed the cell's atoms again at its volume, to 0.003 eV/Å, and found its force constants by perturbation theory, at 500 eV and Γ. They were interpolated to 4×4×4 wavevectors, with the long-ranged forces of the Born charges. A mode's diffusivity sums its couplings to the others by the heat flux, and we gave that sum's delta function a Gaussian's standard deviation of 1.2 meV, which is four spacings of the lower half of the modes. The modes have Bose–Einstein statistics, and the structure is frozen at every temperature. Anharmonicity, the long free paths of sound waves, any electrons' heat and a film's interfaces are left out.", "known_error": "It usually reads low, and it failed its check on films. For about 55 bulk oxide glasses at room temperature, it gave a median 0.8 of the measured value, and 0.65 to 1.1 for eight in ten. About a quarter of those were measured as diffusivities, which we multiplied by our own heat capacities. For 19 oxide and nitride films the median was 0.8 too, but that range was 0.5 to 1.6, and it predicted the changes between one laboratory's films no better than assuming none. In–Zn and In–Ga–Zn oxides read 0.45 to 0.75, and no oxide of Hf or Zr could be checked. Other temperatures are nearly unchecked, and the cold values can be much lower still, as Si₃N₄'s was at 100 K.", "at_300_k_w_per_m_k": 0.82, "along_x_y_and_z_at_300_k_w_per_m_k": [0.81, 0.908, 0.741], "by_temperature_w_per_m_k": {"100 K": 0.398, "150 K": 0.556, "200 K": 0.672, "250 K": 0.757, "300 K": 0.82, "400 K": 0.903, "500 K": 0.952, "600 K": 0.982}}, "dielectric_response": {"method": "Perturbation theory in r²SCAN+rVV10 by our DFT code, on a shifted 2×2×2 mesh, with the ions' part from the harmonic modes at Γ. One soft mode can dominate that part in a cell.", "known_error": "These weren't themselves checked against measurements. In 356 oxide cells both constants were a median 2% above those of a method in VASP, whose static constant erred by about 25% against measured oxides. That one was 1.6 to 1.8 times too high for five of nine films with much La or Zr, and only 0.4 to 0.6 of the four highest measured constants, those of Nb₂O₅, SrTa₂O₆, LaLuO₃ and a bismuth borate.", "electronic_dielectric_constant": 4.89, "static_dielectric_constant": 24.7, "mean_born_charges_e": {"O": -2.62, "Ta": 6.48, "Ti": 5.32}}, "run_times": ["r²SCAN+rVV10 relaxation, perturbation theory with a field and Allen–Feldman sums in our DFT code (101 atoms): 527 s on 16 vCPUs (AMD EPYC)."]}